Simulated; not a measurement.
{"material": "Mg₂La on InP(110)", "family": "metallic compounds on III–V and II–VI semiconductors", "design": {"semiconductor": "InP", "face": "(110)", "contact": "Mg2La"}, "name": "Mg₂La on InP(110)", "semiconductor": "InP", "semiconductor_face": "(110)", "contact": "Mg2La", "contact_structure": "relaxed from COD 2206344", "contact_space_group": "Fd-3m", "spin": "none, so any magnetic order is left out", "terminating_element": null, "segregated_element": null, "method": "Periodic cells of alternating semiconductor and contact, each with two interfaces and its own orientation of the contact, which takes the strain. The learned potential PET-MAD chose each cell's endings and arrangement. Our DFT code then relaxed all but the semiconductor's middle in r²SCAN (PAW, 480 eV). A barrier joins r²SCAN's Fermi level to the bulk's HSE06 band edges through the electrostatic potential in that middle, with spin–orbit coupling in the valence edge. It and the interface energy are means of the cell's two interfaces. The interface energy is against the bulk semiconductor and the strained contact, whose strain energy is the learned potential's, at the chemical potentials given, which are in the middle of any range that is left free, and against the pure element for any added atoms. That with no reservoir has each cell at the potentials that favour it least, of those that the two crystals allow. A relaxation has settled once its forces are under 0.12 eV/Å and the next step promises under 0.03 eV, or once they are under 0.35 eV/Å and two steps have gained under 0.03 eV.", "check_against_measurements": {"summary": "This method failed its comparison with measurements on such contacts. Against 47 published barriers of cleanly laid contacts on III–V crystals, nearly all pure metals and two on an antimony-covered face, it was 0.30 eV off (root mean square), and 0.19 eV too low on average. The difference between two contacts on one crystal was 0.22 eV off, which is worse than the 0.17 eV of predicting none, though the difference between two semiconductors under one metal did beat that. These compounds, the ordered alloys and interface energies are unchecked. So these values are this method's, and aren't known to be a real contact's.", "properties": {}}, "notes": ["every interface is clean and at 0 K; the search lets the outer 3 to 4 Å of each crystal mix, which for a reactive metal can take up most or all of the contact, as that may be only 11 Å thick", "the search is short and can miss the lowest arrangement, and the barriers have no image lowering or band bending", "the k-mesh is shifted to leave out the zone's centre, so states at a band's very edge aren't sampled; a negative barrier means that the Fermi level lies in the band, and its size is rough", "VASP supplied the band edges' small steps from the k-mesh to the true extrema, and the spin–orbit shift"], "caution": "Some of these results are doubtful; see the notes after them.", "electron_barrier_eV": 0.08, "hole_barrier_eV": 1.25, "hse06_band_gap_eV": 1.34, "interface_energy_J_per_m2": -1.51, "interface_energy_with_no_reservoir_J_per_m2": -1.21, "values_are": "means over the cells", "cells_without_a_result": 0, "barrier_standard_error_eV": 0.11, "barrier_standard_error_is": "from the difference between a cell's two interfaces", "chemical_potentials_against_the_elements_eV": {"In": -0.38, "P": -0.38, "Mg": -0.12, "La": -0.23}, "cells": [{"contact_face": "(100)", "contact_strains_percent": [0.7, -5.1], "area_angstrom2": 73.9, "formula": "In34La20Mg28P36", "electron_barrier_eV": 0.08, "hole_barrier_eV": 1.26, "interface_energy_J_per_m2": -1.5, "rough_electron_barriers_at_the_semiconductors_upper_and_lower_faces_from_the_field_in_its_middle_eV": [0.28, -0.12], "depth_of_the_deepest_atom_whose_bonding_differs_from_the_bulks_angstrom": 4.2, "k_mesh": [4, 2, 1], "largest_force_eV_per_angstrom": 0.112, "relaxation_settled": true, "thickest_mixed_layer_angstrom": 4.5, "contact_atoms": 48, "contact_atoms_over_3.6_angstrom_from_the_semiconductors": 23, "structure_from_the_learned_potential": {"lattice_angstrom": [[0.0, 5.904, 0.0], [-12.523, 0.0, 0.0], [4.137, -2.276, 41.492]], "species": ["Mg", "Mg", "Mg", "Mg", "La", "La", "P", "Mg", "Mg", "Mg", "Mg", "P", "La", "P", "La", "P", "In", "In", "La", "La", "P", "P", "In", "In", "In", "P", "P", "P", "In", "In", "In", "In", "In", "In", "P", "P", "P", "In", "In", "In", "P", "P", "P", "In", "In", "In", "P", "P", "P", "In", "In", "In", "P", "P", "P", "In", "In", "In", "P", "P", "P", "In", "In", "In", "P", "P", "P", "P", "In", "In", "P", "In", "P", "In", "In", "In", "P", "La", "P", "La", "In", "La", "In", "La", "P", "P", "P", "Mg", "Mg", "Mg", "Mg", "P", "La", "La", "Mg", "Mg", "Mg", "Mg", "La", "La", "Mg", "Mg", "Mg", "Mg", "La", "La", "Mg", "Mg", "Mg", "Mg", "La", "La", "Mg", "Mg", "Mg", "Mg", "La", "La"], "cartesian_positions_angstrom": [[-6.173, 5.058, -16.57], [-12.214, 4.998, -16.347], [-9.105, 5.056, -16.345], [-2.805, 4.96, -16.121], [-10.573, 2.081, -15.346], [-4.405, 2.041, -14.666], [-4.903, 5.074, -14.483], [-0.937, 3.327, -14.061], [-7.475, 3.612, -14.048], [-0.89, 0.458, -13.942], [-7.548, 0.733, -14.04], [-9.465, 2.139, -12.81], [-10.234, 5.063, -12.474], [-2.587, 1.698, -12.385], [-3.33, 4.65, -12.162], [-6.011, 2.74, -12.046], [-12.0, 1.986, -11.714], [-6.745, 5.231, -11.587], [-8.337, 1.963, -10.202], [-4.332, 1.619, -10.011], [-8.981, 4.907, -9.794], [-3.725, 4.58, -9.305], [-11.19, 3.639, -9.168], [-1.447, 3.392, -9.248], [-6.276, 4.242, -8.653], [-6.244, 1.562, -7.504], [-10.447, 1.664, -7.453], [-1.961, 1.54, -7.406], [-12.426, 5.8, -7.409], [-8.405, 5.922, -7.294], [-4.052, 0.087, -7.117], [-10.436, 2.952, -5.218], [-6.262, 2.952, -5.218], [-2.087, 2.952, -5.218], [0.0, 4.428, -5.218], [-8.349, 4.428, -5.218], [-4.174, 4.428, -5.218], [-8.349, 0.0, -3.131], [-4.174, 0.0, -3.131], [0.0, 0.0, -3.131], [-10.436, 1.476, -3.131], [-6.262, 1.476, -3.131], [-2.087, 1.476, -3.131], [-6.262, 2.952, -1.044], [-2.087, 2.952, -1.044], [-10.436, 2.952, -1.044], [-8.349, 4.428, -1.044], [-4.174, 4.428, -1.044], [0.0, 4.428, -1.044], [-4.174, 0.0, 1.044], [0.0, 0.0, 1.044], [-8.349, 0.0, 1.044], [-6.262, 1.476, 1.044], [-2.087, 1.476, 1.044], [-10.436, 1.476, 1.044], [-2.087, 2.952, 3.131], [-10.436, 2.952, 3.131], [-6.262, 2.952, 3.131], [-4.174, 4.428, 3.131], [0.0, 4.428, 3.131], [-8.349, 4.428, 3.131], [0.0, 0.0, 5.218], [-8.349, 0.0, 5.218], [-4.174, 0.0, 5.218], [-2.087, 1.476, 5.218], [-10.436, 1.476, 5.218], [-6.262, 1.476, 5.218], [-4.268, 4.331, 7.19], [-2.037, 2.938, 7.221], [-6.409, 2.937, 7.337], [-12.462, 4.375, 7.313], [-10.247, 2.984, 7.329], [-8.31, 4.636, 7.44], [-0.232, 0.247, 9.093], [-3.073, 1.428, 9.402], [-3.389, 4.492, 9.597], [-10.688, 1.766, 9.584], [-6.533, 5.661, 9.883], [-6.481, 2.636, 9.983], [-0.505, 3.05, 10.761], [-11.106, 5.688, 11.7], [-8.972, 2.732, 11.706], [-1.911, 0.122, 11.823], [-4.38, 2.729, 12.087], [-8.359, 5.696, 12.296], [-4.85, 5.692, 12.507], [-2.04, 2.741, 13.866], [-6.638, 4.277, 13.957], [-6.628, 1.212, 13.962], [-12.456, 1.295, 14.054], [-0.018, 4.294, 14.198], [-10.235, 2.805, 14.395], [-3.185, 5.675, 14.841], [-9.665, 5.735, 14.918], [-8.161, 2.761, 16.234], [-5.056, 2.739, 16.185], [-1.747, 2.744, 16.425], [-11.321, 2.754, 16.65], [-0.268, 5.71, 17.718], [-6.568, 5.703, 17.426], [-9.639, 1.274, 18.593], [-3.439, 1.268, 18.422], [-9.639, 4.236, 18.598], [-3.441, 4.224, 18.422], [-0.311, 2.746, 19.565], [-6.555, 2.756, 19.474], [-8.103, 5.708, 20.741], [-1.869, 5.695, 20.75], [-11.226, 5.703, 20.82], [-4.987, 5.697, 20.64], [-9.687, 2.763, 22.046], [-3.41, 2.737, 21.858], [-6.525, 4.216, 22.865], [-0.246, 4.224, 23.004], [-6.524, 1.287, 22.866], [-0.256, 1.26, 23.014], [-9.645, 5.657, 23.988], [-3.449, 5.737, 23.866]]}, "structure_relaxed_in_r2scan": {"lattice_angstrom": [[0.0, 5.904, 0.0], [-12.523, 0.0, 0.0], [4.006, -2.27, 41.709]], "species": ["Mg", "Mg", "Mg", "Mg", "La", "La", "P", "Mg", "Mg", "Mg", "Mg", "P", "La", "P", "La", "P", "In", "In", "La", "La", "P", "P", "In", "In", "In", "P", "P", "P", "In", "In", "In", "In", "In", "In", "P", "P", "P", "In", "In", "In", "P", "P", "P", "In", "In", "In", "P", "P", "P", "In", "In", "In", "P", "P", "P", "In", "In", "In", "P", "P", "P", "In", "In", "In", "P", "P", "P", "P", "In", "In", "P", "In", "P", "In", "In", "In", "P", "La", "P", "La", "In", "La", "In", "La", "P", "P", "P", "Mg", "Mg", "Mg", "Mg", "P", "La", "La", "Mg", "Mg", "Mg", "Mg", "La", "La", "Mg", "Mg", "Mg", "Mg", "La", "La", "Mg", "Mg", "Mg", "Mg", "La", "La", "Mg", "Mg", "Mg", "Mg", "La", "La"], "cartesian_positions_angstrom": [[-6.015, 5.054, -16.482], [-12.122, 5.004, -16.422], [-8.998, 5.071, -16.406], [-2.69, 4.927, -16.282], [-10.503, 2.103, -15.454], [-4.397, 2.045, -14.54], [-4.518, 5.043, -14.496], [-0.891, 3.354, -14.083], [-7.527, 3.665, -13.954], [-0.874, 0.497, -14.023], [-7.63, 0.775, -14.017], [-9.545, 2.159, -12.82], [-10.303, 5.067, -12.402], [-2.458, 1.839, -12.386], [-3.118, 4.758, -12.071], [-6.054, 2.716, -12.07], [-12.158, 1.837, -11.485], [-6.407, 5.386, -11.701], [-8.359, 2.088, -10.184], [-4.337, 1.685, -10.046], [-8.564, 5.06, -9.924], [-3.767, 4.604, -9.309], [-11.208, 3.917, -9.33], [-1.467, 3.353, -9.128], [-6.3, 4.259, -8.486], [-6.273, 1.567, -7.562], [-10.45, 1.762, -7.517], [-1.99, 1.499, -7.344], [-12.374, 5.863, -7.395], [-8.466, 5.973, -7.287], [-4.09, 0.081, -7.129], [-10.436, 2.952, -5.218], [-6.262, 2.952, -5.218], [-2.087, 2.952, -5.218], [0.0, 4.428, -5.218], [-8.349, 4.428, -5.218], [-4.174, 4.428, -5.218], [-8.349, 0.0, -3.131], [-4.174, 0.0, -3.131], [0.0, 0.0, -3.131], [-10.436, 1.476, -3.131], [-6.262, 1.476, -3.131], [-2.087, 1.476, -3.131], [-6.262, 2.952, -1.044], [-2.087, 2.952, -1.044], [-10.436, 2.952, -1.044], [-8.349, 4.428, -1.044], [-4.174, 4.428, -1.044], [0.0, 4.428, -1.044], [-4.174, 0.0, 1.044], [0.0, 0.0, 1.044], [-8.349, 0.0, 1.044], [-6.262, 1.476, 1.044], [-2.087, 1.476, 1.044], [-10.436, 1.476, 1.044], [-2.087, 2.952, 3.131], [-10.436, 2.952, 3.131], [-6.262, 2.952, 3.131], [-4.174, 4.428, 3.131], [0.0, 4.428, 3.131], [-8.349, 4.428, 3.131], [0.0, 0.0, 5.218], [-8.349, 0.0, 5.218], [-4.174, 0.0, 5.218], [-2.087, 1.476, 5.218], [-10.436, 1.476, 5.218], [-6.262, 1.476, 5.218], [-4.3, 4.417, 7.262], [-2.126, 3.008, 7.199], [-6.404, 2.95, 7.328], [-12.471, 4.359, 7.29], [-10.232, 2.992, 7.312], [-8.319, 4.65, 7.435], [-0.135, 0.274, 9.036], [-2.892, 1.378, 9.386], [-3.436, 4.543, 9.747], [-10.617, 1.748, 9.538], [-6.521, 5.621, 9.857], [-6.471, 2.586, 9.943], [-0.433, 3.141, 10.706], [-10.968, 5.714, 11.622], [-8.953, 2.746, 11.661], [-1.711, 0.212, 11.829], [-4.339, 2.633, 12.07], [-8.322, 5.7, 12.288], [-4.829, 5.601, 12.449], [-1.812, 2.804, 13.584], [-6.626, 4.246, 13.894], [-6.614, 1.19, 13.923], [-12.273, 1.379, 13.91], [0.104, 4.382, 14.103], [-10.089, 2.864, 14.38], [-3.128, 5.671, 14.725], [-9.567, 5.775, 14.924], [-8.12, 2.781, 16.219], [-5.068, 2.744, 16.142], [-1.77, 2.76, 16.217], [-11.253, 2.794, 16.58], [-0.292, 5.746, 17.624], [-6.614, 5.72, 17.328], [-9.649, 1.273, 18.599], [-3.443, 1.28, 18.398], [-9.639, 4.24, 18.625], [-3.438, 4.232, 18.408], [-0.289, 2.716, 19.477], [-6.553, 2.757, 19.643], [-8.123, 5.703, 20.801], [-1.852, 5.69, 20.781], [-11.258, 5.687, 20.848], [-4.964, 5.704, 20.71], [-9.748, 2.742, 22.099], [-3.351, 2.744, 21.918], [-6.532, 4.225, 22.992], [-0.284, 4.221, 23.102], [-6.533, 1.292, 22.983], [-0.291, 1.236, 23.121], [-9.615, 5.675, 24.137], [-3.492, 5.741, 24.102]]}}, {"contact_face": "(110)", "contact_strains_percent": [-5.1, -5.1], "area_angstrom2": 49.3, "formula": "In23La9Mg15P28", "electron_barrier_eV": 0.08, "hole_barrier_eV": 1.25, "interface_energy_J_per_m2": -1.52, "rough_electron_barriers_at_the_semiconductors_upper_and_lower_faces_from_the_field_in_its_middle_eV": [0.0, 0.17], "k_mesh": [4, 4, 1], "largest_force_eV_per_angstrom": 0.107, "relaxation_settled": true, "thickest_mixed_layer_angstrom": 4.7, "contact_atoms": 24, "contact_atoms_over_3.6_angstrom_from_the_semiconductors": 6, "structure_from_the_learned_potential": {"lattice_angstrom": [[0.0, 5.904, 0.0], [-8.349, 0.0, 0.0], [1.834, -0.523, 38.952]], "species": ["Mg", "Mg", "La", "Mg", "Mg", "La", "P", "Mg", "P", "Mg", "P", "La", "In", "P", "In", "P", "P", "In", "In", "In", "In", "P", "P", "In", "In", "P", "P", "In", "In", "P", "P", "In", "In", "P", "P", "In", "In", "P", "P", "In", "In", "P", "P", "P", "P", "In", "In", "In", "In", "P", "P", "In", "P", "In", "La", "P", "P", "In", "La", "Mg", "Mg", "Mg", "P", "P", "P", "Mg", "Mg", "La", "La", "Mg", "Mg", "Mg", "Mg", "La", "La"], "cartesian_positions_angstrom": [[-3.191, 2.922, -15.739], [-7.281, 5.853, -15.728], [-4.074, 5.841, -14.529], [-0.969, 1.466, -14.25], [-0.935, 4.441, -14.079], [-6.3, 2.864, -13.33], [-6.699, 5.78, -13.119], [-2.87, 2.791, -12.477], [-2.341, 0.136, -12.326], [-0.104, 0.365, -11.215], [-4.636, 3.001, -10.741], [-4.966, 0.019, -10.617], [-7.081, 2.501, -9.687], [-0.211, 4.54, -9.382], [-2.685, 3.68, -8.951], [-6.192, 1.426, -7.442], [-2.116, 1.624, -7.388], [-4.018, 5.814, -7.326], [-8.347, 0.058, -7.269], [-2.087, 2.952, -5.218], [-6.262, 2.952, -5.218], [-4.174, 4.428, -5.218], [0.0, 4.428, -5.218], [0.0, 0.0, -3.131], [-4.174, 0.0, -3.131], [-2.087, 1.476, -3.131], [-6.262, 1.476, -3.131], [-6.262, 2.952, -1.044], [-2.087, 2.952, -1.044], [0.0, 4.428, -1.044], [-4.174, 4.428, -1.044], [-4.174, 0.0, 1.044], [0.0, 0.0, 1.044], [-6.262, 1.476, 1.044], [-2.087, 1.476, 1.044], [-2.087, 2.952, 3.131], [-6.262, 2.952, 3.131], [-4.174, 4.428, 3.131], [0.0, 4.428, 3.131], [0.0, 0.0, 5.218], [-4.174, 0.0, 5.218], [-2.087, 1.476, 5.218], [-6.262, 1.476, 5.218], [-8.33, 4.408, 7.271], [-4.214, 4.4, 7.28], [-2.107, 2.971, 7.286], [-6.28, 2.855, 7.39], [-8.277, 0.031, 9.331], [-4.278, 5.893, 9.326], [-2.043, 1.53, 9.492], [-6.274, 1.555, 9.648], [-1.024, 3.675, 10.73], [-3.557, 4.433, 11.341], [-3.268, 1.991, 12.025], [-6.547, 2.693, 12.773], [-6.887, 5.659, 12.907], [-1.043, 2.585, 13.313], [-4.435, 5.699, 13.401], [-1.254, 5.536, 13.6], [-6.528, 0.072, 15.47], [-4.091, 3.913, 15.578], [-0.88, 2.59, 15.968], [-6.424, 2.592, 15.972], [-0.497, 5.612, 16.383], [-5.041, 5.368, 17.571], [-7.396, 4.004, 18.046], [-7.503, 1.01, 18.267], [-4.503, 2.336, 18.31], [-2.314, 5.281, 18.402], [-5.553, 5.324, 20.071], [-1.269, 2.423, 19.878], [-3.414, 3.838, 21.522], [-3.416, 0.928, 21.535], [-0.148, 5.381, 21.558], [-6.65, 2.38, 21.666]]}, "structure_relaxed_in_r2scan": {"lattice_angstrom": [[0.0, 5.904, 0.0], [-8.349, 0.0, 0.0], [1.903, -0.543, 39.076]], "species": ["Mg", "Mg", "La", "Mg", "Mg", "La", "P", "Mg", "P", "Mg", "P", "La", "In", "P", "In", "P", "P", "In", "In", "In", "In", "P", "P", "In", "In", "P", "P", "In", "In", "P", "P", "In", "In", "P", "P", "In", "In", "P", "P", "In", "In", "P", "P", "P", "P", "In", "In", "In", "In", "P", "P", "In", "P", "In", "La", "P", "P", "In", "La", "Mg", "Mg", "Mg", "P", "P", "P", "Mg", "Mg", "La", "La", "Mg", "Mg", "Mg", "Mg", "La", "La"], "cartesian_positions_angstrom": [[-3.191, 3.0, -15.867], [-7.281, 5.91, -15.757], [-4.092, 5.924, -14.637], [-1.008, 1.555, -14.261], [-0.975, 4.503, -14.119], [-6.377, 2.913, -13.176], [-6.629, 5.821, -13.117], [-2.759, 2.911, -12.417], [-2.378, 0.182, -12.382], [-0.112, 0.308, -11.264], [-4.613, 3.042, -10.73], [-4.817, 0.064, -10.667], [-7.076, 2.444, -9.676], [-0.221, 4.497, -9.415], [-2.69, 3.678, -8.909], [-6.203, 1.433, -7.402], [-2.112, 1.615, -7.385], [-4.035, 5.821, -7.325], [-8.341, 0.026, -7.306], [-2.087, 2.952, -5.218], [-6.262, 2.952, -5.218], [-4.174, 4.428, -5.218], [0.0, 4.428, -5.218], [0.0, 0.0, -3.131], [-4.174, 0.0, -3.131], [-2.087, 1.476, -3.131], [-6.262, 1.476, -3.131], [-6.262, 2.952, -1.044], [-2.087, 2.952, -1.044], [0.0, 4.428, -1.044], [-4.174, 4.428, -1.044], [-4.174, 0.0, 1.044], [0.0, 0.0, 1.044], [-6.262, 1.476, 1.044], [-2.087, 1.476, 1.044], [-2.087, 2.952, 3.131], [-6.262, 2.952, 3.131], [-4.174, 4.428, 3.131], [0.0, 4.428, 3.131], [0.0, 0.0, 5.218], [-4.174, 0.0, 5.218], [-2.087, 1.476, 5.218], [-6.262, 1.476, 5.218], [-8.308, 4.402, 7.262], [-4.199, 4.409, 7.291], [-2.086, 2.969, 7.295], [-6.257, 2.847, 7.408], [-8.233, 0.019, 9.33], [-4.256, 5.9, 9.351], [-2.01, 1.514, 9.458], [-6.25, 1.577, 9.68], [-0.962, 3.621, 10.699], [-3.454, 4.53, 11.362], [-3.346, 2.045, 11.993], [-6.589, 2.68, 12.877], [-6.837, 5.646, 12.878], [-1.082, 2.587, 13.318], [-4.396, 5.718, 13.473], [-1.206, 5.553, 13.467], [-6.566, 0.006, 15.449], [-4.124, 3.838, 15.612], [-1.01, 2.595, 16.004], [-6.47, 2.546, 15.961], [-0.547, 5.57, 16.32], [-5.138, 5.381, 17.576], [-7.447, 4.007, 17.986], [-7.545, 1.011, 18.178], [-4.544, 2.336, 18.35], [-2.374, 5.302, 18.331], [-5.588, 5.329, 20.073], [-1.233, 2.454, 19.893], [-3.398, 3.878, 21.52], [-3.39, 0.946, 21.519], [-0.174, 5.436, 21.775], [-6.599, 2.394, 21.584]]}}], "notes_on_the_results": {"notes": ["in cell 2 the two interfaces together are rich in the semiconductor's anions, as the search could choose among a face's endings and add atoms; a real contact with fewer to draw on could have another barrier", "at electron barriers under 0.09 eV the Fermi level is inside r²SCAN's own conduction band, whose electrons may hold the barrier up", "in all of its cells the two crystals have mixed, so the interface isn't abrupt: the barrier there is that of the mixed layer found, and not of the contact's own crystal and face, and the interface energy includes the heat of that reaction, as far as this thin cell and short search let it go", "the search could add or remove atoms at the chemical potentials given, as if from a reservoir, and the interface energy includes what that gained; had the two crystals been their only source, with pure elements left over, the same cells would give −1.21 J/m², or less if those elements reacted in turn"]}, "run_times": ["structure search with the learned potential PET-MAD, 2 runs (75 to 118 atoms): 425 to 834 s each on 16 vCPUs (AMD EPYC).", "r²SCAN relaxation in our DFT code, 2 runs (75 to 118 atoms): 73 to 243 s each on 16 vCPUs (AMD EPYC, Intel Xeon).", "r²SCAN single point in our DFT code (118 atoms): 322 s on 16 vCPUs (AMD EPYC).", "r²SCAN single point in our DFT code (75 atoms): 39 s on 16 vCPUs (AMD EPYC)."]}